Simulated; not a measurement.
{"formula": "Sr3SbAs2", "space_group": "P-62m", "property": "band gap under pressure", "method": {"name": "r²SCAN+rVV10, from cells of slightly less and more volume with the shape and atoms relaxed, at 0 K", "program": "dft", "known_error": "In our tests of r²SCAN on nine mostly stiff crystals without moments, the gap's dE/d ln V was on average 1.0 eV from the measured one and its dE/dP 7 meV per GPa, though a soft crystal's error per GPa can be many times that."}, "caution": "Some of these results are doubtful; see the notes after them.", "values": {"gap_slope_with_pressure_meV_per_GPa": -4.1, "gap_slope_with_log_volume_eV": 0.17, "least_direct_gap_slope_with_log_volume_eV": -1.13, "hydrostatic_bulk_modulus_GPa": 40.8}, "structure": {"cell": {"a": 8.464, "c": 6.338}, "sites": [["Sr", "3f", 0.33, 0, 0], ["Sr", "3g", 0.6367, 0, 0.5], ["Sb", "2e", 0, 0, 0.2763], ["As", "4h", "1/3", "2/3", 0.2057]], "relaxed_in": "r²SCAN+rVV10", "starting_structure": "a calculated one from the Open Quantum Materials Database"}, "ground_state": {"method": "r²SCAN+rVV10", "program": "dft", "energy_above_hull_meV_per_atom": 21, "band_gap_eV": 0.07, "band_gap_with_spin_orbit_eV": 0.0, "magnetic_order": "none"}, "notes_on_the_results": {"notes": ["With 1% less and more volume (steps of 0.01 in ln V), and the shape and atoms relaxed, the pressure changes by +0.42 and −0.40 GPa, which is a bulk modulus of 40.8 GPa. Each 1% of volume changes a by 0.31% and c by 0.37%.", "The r²SCAN+rVV10 gap changes by −4 meV when squeezed and by 0 meV when stretched, so dE/d ln V is 0.17 eV and dE/dP is −4.1 meV per GPa. The two sides differ, so that slope is rough.", "The least direct gap changes by +11 meV when squeezed and by −12 meV when stretched, so its dE/d ln V is −1.13 eV and its dE/dP is 27.6 meV per GPa.", "A slope of under 1 eV in the volume is within the method's error, so even its sign is unsure.", "Spin–orbit coupling closes the gap in r²SCAN+rVV10, so these values, which leave it out, may be far off.", "The remaining notes are on the crystal's structure and ground state.", "In r²SCAN+rVV10, a gap as narrow as this crystal's is often half the real one, or less."]}, "run_times": {"this_property": ["r²SCAN+rVV10 relaxation in a fixed cell, 5 runs (12 atoms, 288 k-points): from 15 s (1 step) to 33 s (4 steps) on 16 vCPUs (AMD EPYC), summing to 2.1 min.", "r²SCAN+rVV10 single point with band energies, 3 runs (12 atoms, bands at 78 k-points): from 17 s to 22 s (both of those: 150 k-points) on 16 vCPUs (AMD EPYC), summing to 59 s.", "Together these used 49 vCPU-minutes."]}}